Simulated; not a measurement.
{"formula": "Na2Ga2GeSe6", "space_group": "Fdd2", "property": "effective masses", "method": {"name": "r²SCAN+rVV10 without spin–orbit coupling or phonons, as the bare bands' conductivity masses, averaged over each edge's carriers at 300 K", "program": "The DFT code and BoltzTraP2 26.3.1", "known_error": "In our tests against HSE06 with spin–orbit coupling, r²SCAN's mean masses were 8% off for the electrons of 12 semiconductors and 13% off for the holes of nine, which were mostly too light."}, "notes": ["A carrier's mass is the harmonic mean over directions.", "The distance to the next band is the least at one k-point, among the states within 0.1 eV of the edge.", "A density-of-states mass gives the effective density of states at 300 K, and can lie under the conductivity mass where a band isn't parabolic.", "The remaining notes are on the crystal's structure and ground state.", "The gap in r²SCAN+rVV10 is typically 20 to 30% too narrow, by our tests."], "values": {"electron_mass_mₑ": 0.36, "electron_masses_by_direction_mₑ": {"along c": 0.32, "along a": 0.37, "along b": 0.4}, "electron_density_of_states_mass_mₑ": 0.32, "effective_density_of_conduction_states_at_300_K_per_cm3": 4.6e+18, "conduction_bottom_at": "Γ", "distance_to_the_next_conduction_band_eV": 0.35, "hole_mass_mₑ": 1.4, "hole_masses_by_direction_mₑ": {"along a": 0.87, "along c": 1.4, "along b": 3.5}, "hole_density_of_states_mass_mₑ": 1.4, "effective_density_of_valence_states_at_300_K_per_cm3": 4e+19, "valence_top_at": "Γ", "distance_to_the_next_valence_band_eV": 0.0}, "structure": {"cell": {"a": 13.199, "b": 23.62, "c": 7.531}, "sites": [["Na", "16b", 0.084, 0.2042, 0], ["Ga", "16b", 0.1112, 0.1164, 0.538], ["Ge", "8a", 0, 0, 0.2481], ["Se", "16b", 0.0459, 0.4223, 0.5705], ["Se", "16b", 0.0621, 0.3594, 0.0773], ["Se", "16b", 0.1078, 0.2716, 0.6759]], "relaxed_in": "r²SCAN+rVV10", "starting_structure": "a calculated one from the Materials Cloud three-dimensional crystals database, as copied in the data set Massive Atomic Diversity"}, "ground_state": {"method": "r²SCAN+rVV10", "program": "dft", "energy_above_hull_meV_per_atom": 0, "magnetic_order": "none"}, "run_times": {"this_property": ["r²SCAN+rVV10 single point with band energies, 6 runs (22 atoms, 15 k-points): from 20 s (bands at 27 k-points) to 2.8 min (bands at 320 k-points) on 16 vCPUs (AMD EPYC), summing to 9.0 min.", "BoltzTraP2, band interpolation and Boltzmann transport (22 atoms, 9 bands, 400 irreducible k-points): 8 s on 4 vCPUs (AMD EPYC).", "Together these used 2.4 vCPU-hours."]}}